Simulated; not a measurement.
{"conductor": "Al (fcc)", "space_group": "Fm-3m (225)", "shape": "a free-standing (111) film", "atoms_in_the_bare_cut's_repeat": "Al5", "cover_on_the_upper_face": "H", "nominal_thickness_nm_at_r²SCAN's_lattice": 1.15, "series": ["The (111) films of Al (fcc), with H on the upper face", "Covers on the 1.15 nm (111) film of Al (fcc)"], "about": "The ballistic conductance counts the channels that are open along the current, with the atoms at rest. It's the most that this perfect periodic structure could pass, with ideal contacts, and isn't a resistivity: a real line conducts far less once it's longer than a mean free path, and roughness can scatter its surface's states most.", "method": "Plane-wave PAW DFT in VASP, in r²SCAN, PBEsol and RPBE, at 450 eV, with the datasets H and Al, about 13 Å of vacuum and no dipole correction. The structure is r²SCAN's, and in PBEsol and RPBE it's scaled evenly to that method's own bulk volume, without being relaxed again. The self-consistent run, which gives the work function, has a Gaussian smearing of 0.06 eV, and k-points that span 96 Å or more. In its fixed potential we took the bands and their slopes at 1336 k-points in r²SCAN, on a mesh that is 3 times as fine near the Fermi level. Our own script then continued each level linearly across its cell of that mesh, found the chemical potential at 300 K, and averaged the number of open channels over the electrons' energies. The bulk's values are calculated likewise, along the same direction. The nominal thickness is that of a layer that holds the conductor's atoms at the bulk's mean volume for an atom. The adsorption energy is over the bare film and half of a molecule of H2, at 0 K and with no zero-point energy, so a negative one binds. 1 fΩ m² is 10⁻¹⁵ Ω m², and one quantum is 77.5 µS.", "structure_found_by": "It's a flat cut through the crystal. It keeps r²SCAN's bulk lattice along its plane, in the shortest repeat. PBEsol relaxed all its atoms, both as cut and from a shaken start with no symmetry. The shaken one ended no lower, to within 4 meV, so r²SCAN then relaxed the other. Longer repeats and other packings weren't searched, so it needn't be the lowest form, and a real film might reconstruct or break up. One H atom in each 2 of those repeats was then set on the upper face at 6 places in turn, and the whole film was shaken and relaxed in PBEsol. Those ended up to 0.39 eV apart, and r²SCAN relaxed the lowest, in any symmetry that it nearly had and that cost it no energy. It did the same for the next that was over 0.02 eV higher, and this is the lower of the two. Other coverages, other orders and starts beneath the face weren't tried. The cover has one atom in every 2 repeats of the bare film, or 7.3 per nm². It's perfectly ordered, so it changes the bands but scatters nothing. Its atoms lie 2.8 Å apart, in rows that are 4.9 Å apart and run at 60° to [10-1] and 30° to [1-21]. r²SCAN's relaxation has 0.1 eV of smearing, and k-points that span 40 Å or more. With those it also tried a start with parallel moments and one with mixed signs. No moment of 0.1 μB stayed that lowers the cell by 3 meV, so the final runs start with no spin.", "tests": "Our sums gave free electrons' exact conductance within 1% in one, two and three dimensions, but they can miscount at a node or a small gap, usually upwards, unless the mesh there is very fine. Several metals' bulk conductances are within about 1% of those that a second code, our DFT code, gave by another method, and CoSi's and CuAl2's within 3%. A finer mesh moved most tested bulks' by at most about 1%. In seven films, of Cu, Ru, Mo, NiAl, MoP, CoSi and NbAs, a cutoff of 600 eV, 5 Å more vacuum, denser k-points or a finer mesh for the bands moved r²SCAN's conductance by at most 1.1%, its excess energy by 0.4% and its work function by 0.03 eV (0.7%). ", "lab_check": "The conductance hasn't been checked against measurements. The work functions missed our check, on 24 clean faces of ten elements, in films of 1.5 nm or more, against Derry, Kern and Worth's recommended values (as arXiv:1902.07811 quotes them). On average r²SCAN's were 0.28 eV (5.9%) off, PBEsol's 0.20 eV (4.2%) and RPBE's 0.41 eV (8.7%), mostly too low, where our mark was 5%. Their changes between faces were 38 to 43% off, against a mark of 35%, though about 89% had the right sign.", "results": {"r²SCAN": {"ballistic_conductance_along": {"[10-1]": {"in_quanta_of_2e2_over_h_per_nm_of_width": 14.8, "per_area_of_the_cross_section_per_fOhm_m2": 0.995, "the_bulk's_per_fOhm_m2": 1.37, "over_the_bulk's": 0.725, "over_the_bare_film's": 0.693, "quanta_with_the_chemical_potential_shifted_by_eV": {"-0.2": 15.7, "-0.1": 15.6, "+0.1": 14.2, "+0.2": 13.7}, "conductivity_over_the_bulk's_if_all_states_had_one_lifetime": 0.489}, "[1-21]": {"in_quanta_of_2e2_over_h_per_nm_of_width": 14.5, "per_area_of_the_cross_section_per_fOhm_m2": 0.979, "the_bulk's_per_fOhm_m2": 1.42, "over_the_bulk's": 0.687, "over_the_bare_film's": 0.655, "quanta_with_the_chemical_potential_shifted_by_eV": {"-0.2": 14.8, "-0.1": 14.9, "+0.1": 14.1, "+0.2": 13.7}, "conductivity_over_the_bulk's_if_all_states_had_one_lifetime": 0.452}}, "density_of_states_at_the_chemical_potential_per_eV_and_atom_of_the_conductor": 0.396, "the_bulk's_density_of_states": 0.375, "mean_of_the_two_faces'_work_functions_eV": 4.01, "adsorption_energy_eV_per_atom": 0.23}, "PBEsol": {"lengths_scaled_by": 1.0072, "ballistic_conductance_along": {"[10-1]": {"in_quanta_of_2e2_over_h_per_nm_of_width": 15.2, "per_area_of_the_cross_section_per_fOhm_m2": 1.02, "the_bulk's_per_fOhm_m2": 1.46, "over_the_bulk's": 0.699, "over_the_bare_film's": 0.741, "quanta_with_the_chemical_potential_shifted_by_eV": {"-0.2": 15.5, "-0.1": 15.5, "+0.1": 15.2, "+0.2": 14.8}, "conductivity_over_the_bulk's_if_all_states_had_one_lifetime": 0.47}, "[1-21]": {"in_quanta_of_2e2_over_h_per_nm_of_width": 14.9, "per_area_of_the_cross_section_per_fOhm_m2": 0.998, "the_bulk's_per_fOhm_m2": 1.5, "over_the_bulk's": 0.666, "over_the_bare_film's": 0.703, "quanta_with_the_chemical_potential_shifted_by_eV": {"-0.2": 14.7, "-0.1": 14.9, "+0.1": 15.1, "+0.2": 14.7}, "conductivity_over_the_bulk's_if_all_states_had_one_lifetime": 0.432}}, "density_of_states_at_the_chemical_potential_per_eV_and_atom_of_the_conductor": 0.432, "the_bulk's_density_of_states": 0.405, "mean_of_the_two_faces'_work_functions_eV": 4.05, "adsorption_energy_eV_per_atom": 0.13}, "RPBE": {"lengths_scaled_by": 1.0187, "ballistic_conductance_along": {"[10-1]": {"in_quanta_of_2e2_over_h_per_nm_of_width": 15.1, "per_area_of_the_cross_section_per_fOhm_m2": 0.996, "the_bulk's_per_fOhm_m2": 1.44, "over_the_bulk's": 0.69, "over_the_bare_film's": 0.745, "quanta_with_the_chemical_potential_shifted_by_eV": {"-0.2": 15.0, "-0.1": 15.1, "+0.1": 15.0, "+0.2": 14.6}, "conductivity_over_the_bulk's_if_all_states_had_one_lifetime": 0.457}, "[1-21]": {"in_quanta_of_2e2_over_h_per_nm_of_width": 14.8, "per_area_of_the_cross_section_per_fOhm_m2": 0.976, "the_bulk's_per_fOhm_m2": 1.48, "over_the_bulk's": 0.659, "over_the_bare_film's": 0.708, "quanta_with_the_chemical_potential_shifted_by_eV": {"-0.2": 14.3, "-0.1": 14.5, "+0.1": 14.8, "+0.2": 14.5}, "conductivity_over_the_bulk's_if_all_states_had_one_lifetime": 0.42}}, "density_of_states_at_the_chemical_potential_per_eV_and_atom_of_the_conductor": 0.447, "the_bulk's_density_of_states": 0.411, "mean_of_the_two_faces'_work_functions_eV": 3.92, "adsorption_energy_eV_per_atom": 0.36}}, "agreement_on_the_conductance_per_area": {"[10-1]": {"range_across_methods_as_percent_of_their_mean": 2, "it_is": "below the bulk's in every method"}, "[1-21]": {"range_across_methods_as_percent_of_their_mean": 2, "it_is": "below the bulk's in every method"}}, "inside_the_film": {"about": "In r²SCAN. The shares of the conductance along [10-1] weigh each state by its projections on the atoms' spheres, which favour d orbitals.", "layers": 5, "spacings_of_the_top_layers_in_the_bulk_and_here_A": [[2.303, 2.288], [2.303, 2.334], [2.303, 2.315]], "the_cover": {"atoms_per_nm2": 7.3, "height_over_the_conductor's_highest_atom_A": 0.95, "bonds_within_1.25_times_its_shortest_A": {"Al": [1.9, 1.92, 1.92]}, "percent_of_the_conductance": 2.3}, "percent_of_the_conductance_by_layer_from_the_top": [["Al2", 20.2], ["Al2", 18.6], ["Al2", 18.9], ["Al2", 19.7], ["Al2", 20.3]]}, "structure_in_r²SCAN": {"repeat_A": [[4.2303, 2.4424, 0.0], [-1.4101, 2.4424, 0.0]], "currents'_directions": {"[10-1]": [1.0, 0.0, 0.0], "[1-21]": [0.0, -1.0, 0.0]}, "atoms_A": [["Al", 1.394, 0.804, 7.386], ["Al", -0.035, -0.02, 9.709], ["Al", 2.799, 1.616, 12.038], ["Al", 1.4, 0.808, 14.329], ["Al", 0.001, 0.0, 16.658], ["Al", 2.791, 3.239, 7.365], ["Al", 1.387, 2.428, 9.726], ["Al", 4.194, 4.049, 12.027], ["Al", 2.792, 3.24, 14.403], ["Al", 1.329, 2.395, 16.652], ["H", 2.803, 1.618, 17.605]]}, "notes_on_the_results": {"doubts": ["In r²SCAN the cover is unstable to its molecules at this coverage."]}, "run_times": ["r²SCAN relaxation of a bulk crystal, in VASP, 2 runs (1 atoms): 12 to 28 s each on 16 vCPUs (AMD EPYC).", "r²SCAN bands of a bulk crystal, in VASP (1 atoms): 173 s on 16 vCPUs (AMD EPYC).", "PBEsol relaxation of a bulk crystal, in VASP, 2 runs (1 atoms): 6 to 7 s each on 16 vCPUs (AMD EPYC).", "PBEsol bands of a bulk crystal, in VASP (1 atoms): 65 s on 16 vCPUs (AMD EPYC).", "RPBE relaxation of a bulk crystal, in VASP, 2 runs (1 atoms): 6 to 8 s each on 16 vCPUs (AMD EPYC).", "RPBE bands of a bulk crystal, in VASP (1 atoms): 56 s on 16 vCPUs (AMD EPYC).", "PBEsol relaxation of a film, in VASP, 10 runs (5 to 11 atoms): 17 to 916 s each on 16 vCPUs (AMD EPYC, Intel Xeon).", "r²SCAN relaxation of a film, in VASP, 3 runs (5 to 11 atoms): 80 to 400 s each on 16 vCPUs (AMD EPYC).", "r²SCAN single point of a film, in VASP, 7 runs (5 to 11 atoms): 100 to 698 s each on 16 vCPUs (AMD EPYC, Intel Xeon).", "r²SCAN bands of a film, in VASP, 2 runs (5 to 11 atoms): 633 to 6,237 s each on 16 vCPUs (AMD EPYC).", "r²SCAN single point of a bulk crystal, in VASP (1 atoms): 369 s on 16 vCPUs (Intel Xeon).", "PBEsol bands of a film, in VASP, 2 runs (5 to 11 atoms): 311 to 1,705 s each on 16 vCPUs (Intel Xeon).", "PBEsol single point of a bulk crystal, in VASP (1 atoms): 59 s on 16 vCPUs (AMD EPYC).", "RPBE bands of a film, in VASP, 2 runs (5 to 11 atoms): 308 to 2,535 s each on 16 vCPUs (AMD EPYC, Intel Xeon).", "RPBE single point of a bulk crystal, in VASP (1 atoms): 100 s on 16 vCPUs (Intel Xeon).", "r²SCAN relaxation of a film, in VASP, which ended unfinished (11 atoms): 5,601 s on 16 vCPUs (AMD EPYC).", "r²SCAN relaxation of a molecule, in VASP, 2 runs (2 atoms): 26 to 31 s each on 16 vCPUs (AMD EPYC).", "r²SCAN single point of a molecule, in VASP (2 atoms): 12 s on 16 vCPUs (AMD EPYC).", "PBEsol single point of a film, in VASP (5 atoms): 85 s on 16 vCPUs (AMD EPYC).", "PBEsol relaxation of a molecule, in VASP, 2 runs (2 atoms): 6 to 11 s each on 16 vCPUs (AMD EPYC, Intel Xeon).", "PBEsol single point of a molecule, in VASP (2 atoms): 7 s on 16 vCPUs (AMD EPYC).", "RPBE single point of a film, in VASP (5 atoms): 93 s on 16 vCPUs (AMD EPYC).", "RPBE relaxation of a molecule, in VASP, 2 runs (2 atoms): 6 to 25 s each on 16 vCPUs (AMD EPYC).", "RPBE single point of a molecule, in VASP (2 atoms): 8 s on 16 vCPUs (AMD EPYC)."]}